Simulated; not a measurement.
{"formula": "Cu2MgMn3O8", "space_group": "P4_332", "property": "surface energy and band edges", "of": {"face": "(1 1 0)", "terminations": ["Mg (out of Mg2Mn2), with 2 O at 0.25 Å beneath it as cut", "2 O, with MgMn2 (out of Mg2Mn2) at 0.15 Å and 2 O at 0.31 Å beneath it as cut"]}, "method": {"name": "r²SCAN on a slab, with HSE06 for the band edges that are marked so", "program": "dft"}, "notes": ["The cut isn't flat, but goes round some atoms.", "The slab's two sides differ, so its energy and stress are their means, and any pair of numbers is in the order of the terminations.", "The slab is bare and stoichiometric. A learned potential (PET-OMat) chose its cut and starting positions, from which r²SCAN relaxed it, with its middle held.", "The remaining notes are on the crystal's structure and ground state.", "r²SCAN can choose the wrong magnetic order, or give one to a crystal that really has none."], "caution": "Some of these results are doubtful; see the notes after them.", "values": {"mean_surface_energy_J_per_m2": null, "ionisation_energy_eV": null, "electron_affinity_eV": null}, "structure": {"cell": {"a": 8.253}, "sites": [["Cu", "8c", 0.5067, 0.5067, 0.5067], ["Mg", "4a", 0.125, 0.125, 0.125], ["Mn", "12d", 0.125, 0.6197, 0.6303], ["O", "8c", 0.3661, 0.3661, 0.3661], ["O", "24e", 0.0993, 0.8758, 0.107]], "relaxed_in": "r²SCAN", "starting_structure": "a calculated one from the Materials Project", "slab": {"atoms": 168, "thickness_A": 17.5, "surface_cell": {"a": 8.25, "b": 11.67, "gamma": 90.0}}}, "ground_state": {"method": "r²SCAN", "program": "dft", "energy_above_hull_meV_per_atom": 0, "magnetic_order": "ferromagnetic"}, "notes_on_the_results": {"notes": ["Those differ slightly, which adds to the error of any difference between the runs, and can by itself fail a check.", "The slab, or the cell that it's set against, may not have kept the crystal's state of spins and orbitals, since the slab has under a quarter of that cell's gap. So its figures are unreliable, and none is given as a value.", "The cut breaks 8.3 Mg–O (2.07 Å), 6.2 Cu–O (1.98 Å) and 6.2 Mn–O (1.90 to 1.95 Å) bonds per nm², for the two new faces together.", "In r²SCAN+U (U = 1.7 eV on Mn) the crystal has a gap of 0.17 eV. Here it's relaxed and cut without the U, which our slabs keep only for closed shells, or for magnets with a clear gap. The slab's d or f electrons may still have settled in other orbitals than the crystal's, which isn't checked directly.", "The remaining notes are on the crystal's structure and ground state.", "Without a U, the gap in r²SCAN of a compound with moments on an open d shell can be several times too narrow."], "on_the_method": {"known_error": "None applies, since it gives no value."}}, "run_times": {"this_property": ["The learned potential PET-OMat, first guess at the structure, which DFT may not use (56 atoms): 18 s on 4 vCPUs (AMD EPYC).", "The learned potential PET-OMat, screening and relaxations of candidate slabs, 6 runs: from 8 s (at most 96 atoms) to 7.1 min (at most 198 atoms, 4 faces) on 16 vCPUs (AMD EPYC), summing to 17 min.", "r²SCAN relaxation in a fixed cell, 7 runs (spin-polarised, cell with vacuum): from 3.3 min (112 atoms, 9 k-points, 9 steps) to 27 min (112 atoms, 20 k-points, 8 steps) on 16 vCPUs, summing to 55 min.", "r²SCAN relaxation in a fixed cell, 3 runs (spin-polarised, cell with vacuum): from 13 min (280 atoms, 16 k-points, 5 steps) to 22 min (168 atoms, 20 k-points, 7 steps) on 32 vCPUs (Intel Xeon), summing to 54 min.", "r²SCAN single point, 17 runs (spin-polarised): from 40 s (56 atoms, 72 k-points) to 16 min (280 atoms, 9 k-points, cell with vacuum) on 16 vCPUs, summing to 1.7 h.", "r²SCAN single point, 6 runs (spin-polarised, cell with vacuum): from 8.9 min (280 atoms, 25 k-points) to 34 min (168 atoms, 35 k-points) on 32 vCPUs, summing to 2.4 h.", "r²SCAN single point with band energies, 3 runs (spin-polarised): from 15 s (56 atoms, 32 k-points, bands at 1 k-point) to 13 min (168 atoms, 16 k-points, bands at 16 k-points, cell with vacuum) on 16 vCPUs (AMD EPYC), summing to 14 min.", "r²SCAN single point with band energies (280 atoms, 25 k-points, bands at 6 k-points, spin-polarised, cell with vacuum): 12 min on 32 vCPUs (AMD EPYC).", "HSE06 single point with band energies, 2 runs (56 atoms, 2×2×2 k-mesh, bands at 2 k-points, spin-polarised): 63 s to 2.2 min each on 32 vCPUs.", "PBEsol+U single point, 6 runs (56 atoms, 4 k-points, spin-polarised): 10 to 41 s each on 4 vCPUs, summing to 2.4 min.", "PBEsol+U search for the lowest filling of the orbitals (56 atoms, 4 k-points, spin-polarised, light settings): 16 s on 4 vCPUs (AMD EPYC).", "HSE06 single point (112 atoms, 4 k-points, spin-polarised, cell with vacuum): 15 min on 16 vCPUs (Intel Xeon).", "HSE06 single point (112 atoms, 6 k-points, spin-polarised, cell with vacuum): 14 min on 32 vCPUs (AMD EPYC).", "r²SCAN relaxation in a fixed cell (168 atoms, 4 k-points, spin-polarised, cell with vacuum, 6 steps): 38 min on 16 vCPUs (AMD EPYC).", "Together these used 187 vCPU-hours.", "These runs were for 5 cuts of its faces together."]}}